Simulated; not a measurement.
{"formula": "V2Ru3Ge2", "space_group": "R3m", "property": "electronic permittivity and Born charges", "method": {"name": "HSE06 perturbation theory, with the ions held, on the structure from r²SCAN", "program": "dft", "known_error": "In our tests of HSE06 on 19 crystals without moments, the electronic permittivity was typically 2% from the measured one, and at worst 35% too low."}, "notes": ["The indices and the reflectance, at normal incidence, hold well below the gap and above the vibrations, and the polarisability is by Clausius and Mossotti's relation. A single permittivity is a mean over directions, and the single index and the reflectance follow from the mean electronic permittivity. The principal indices are listed lowest first, and the birefringence is their spread.", "Tensors have x along a and y in the plane of a and b, and a Born tensor is that of the atom at its site's listed position, with a row for each direction of the field. An element's sites are numbered in the structure's order.", "The structure's stability wasn't tested in HSE06.", "The remaining notes are on the crystal's structure and ground state.", "In an intermetallic compound, boride, carbide or silicide of a transition metal, the gap in r²SCAN can be too wide as well as too narrow."], "caution": "Some of these results are doubtful; see the notes after them.", "values": {"electronic_permittivity": 27.7, "refractive_index": 5.27, "principal_refractive_indices": [5.192, 5.302, 5.302], "birefringence": 0.109, "reflectance_below_the_gap": 0.463, "electronic_polarisability_Å3_per_formula_unit": 21.7, "electronic_permittivity_tensor": [[28.1, 0, 0], [0, 28.1, 0], [0, 0, 27.0]], "born_charges_e": [{"site": "V1", "mean": 5.87, "tensor": [[5.08, 0, 0], [0, 5.08, 0], [0, 0, 7.44]]}, {"site": "V2", "mean": 7.25, "tensor": [[8.23, 0, 0], [0, 8.23, 0], [0, 0, 5.31]]}, {"site": "Ru1", "mean": -7.76, "tensor": [[-7.58, 0, 0], [0, -7.58, 0], [0, 0, -8.14]]}, {"site": "Ru2", "mean": -8.12, "tensor": [[-8.26, 0, 0], [0, -8.26, 0], [0, 0, -7.83]]}, {"site": "Ru3", "mean": -4.61, "tensor": [[-4.87, 0, 0], [0, -4.87, 0], [0, 0, -4.1]]}, {"site": "Ge1", "mean": 3.79, "tensor": [[4.25, 0, 0], [0, 4.25, 0], [0, 0, 2.87]]}, {"site": "Ge2", "mean": 3.58, "tensor": [[3.15, 0, 0], [0, 3.15, 0], [0, 0, 4.45]]}]}, "structure": {"cell": {"a": 4.164, "c": 20.219}, "sites": [["V", "3a", 0, 0, 0], ["V", "3a", 0, 0, 0.4894], ["Ru", "3a", 0, 0, 0.1208], ["Ru", "3a", 0, 0, 0.6182], ["Ru", "3a", 0, 0, 0.87], ["Ge", "3a", 0, 0, 0.2539], ["Ge", "3a", 0, 0, 0.7401]], "relaxed_in": "r²SCAN", "starting_structure": "a calculated one from the Open Quantum Materials Database"}, "ground_state": {"method": "r²SCAN", "program": "dft", "energy_above_hull_meV_per_atom": 12, "magnetic_order": "none"}, "notes_on_the_results": {"notes": ["Where the gap without exact exchange is narrow or closed, as it is here, HSE06's electronic permittivity can be far off."]}, "run_times": {"this_property": ["HSE06 single point (7 atoms, 108 k-points): 24 s on 16 vCPUs (Intel Xeon).", "HSE06 DFPT permittivity and Born charges with their ground state (7 atoms, 108 k-points, further k-points of its own for the field's response): 82 s on 16 vCPUs (Intel Xeon).", "Together these used 28 vCPU-minutes."]}}